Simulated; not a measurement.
{"formula": "La2Mg4PdPt", "space_group": "Amm2", "property": "optical response and colour of a metal", "method": {"name": "r²SCAN", "program": "dft", "known_error": "In our tests on 21 metals, its reflectance near 633 nm missed the measured one by 4 percentage points in the median, but by 19 to 28 in copper, TiN and AuAl₂, and in an earlier test by 38 in VN."}, "notes": ["The spectrum is that of independent particles, without local fields or spin–orbit coupling. The free electrons' damping isn't calculated, but taken as 0.1 eV. The transitions between bands are smeared by 0.1 eV, and their lifetimes, which would smooth peaks and dips, are left out.", "A reflectance is a flat surface's at normal incidence, and the colour is that of its mirror reflection in daylight. They and ε are means over polarisations. The film is free-standing and has that mean ε, and the sunlight is AM1.5G. The sphere is far smaller than the wavelength, and a value for a range is a mean over photon energy.", "r²SCAN misplaces the f levels of La, so the transitions from or to them are unreliable.", "The lowest plasmon is taken as the first energy at which ε₁ rises through zero with an ε₂ under 2, or under 5 if that zero is sharp. The strongest peak of energy loss can lie far higher. Over 8 eV ε₁ often grazes zero, so the plasmon can be many eV wide, and another zero could have counted. Its energy hasn't been tested against measurement."], "structure": {"cell": {"a": 8.344, "b": 4.327, "c": 10.465}, "sites": [["La", "2a", 0, 0, 0], ["La", "2b", 0.5, 0, 0.12], ["Mg", "4c", 0.1969, 0, 0.7142], ["Mg", "4c", 0.3061, 0, 0.4033], ["Pd", "2a", 0, 0, 0.2819], ["Pt", "2b", 0.5, 0, 0.834]], "relaxed_in": "r²SCAN", "starting_structure": "a calculated one from the Open Quantum Materials Database"}, "values": {"unscreened_plasma_energy_of_free_electrons_eV": 3.21, "least_unscreened_plasma_energy_over_polarisations_eV": 2.17, "polarisation_of_plasmon_and_onset": "along b", "lowest_plasmon_eV": 11.05, "interband_onset_eV": null, "reflectance_percent": {"450 nm": 56, "550 nm": 62, "633 nm": 62, "650 nm": 62}, "permittivity_at_633_nm": {"ε1": -7.0, "ε2": 22}, "interband_ε2": {"0.5 eV": 59, "0.75 eV": 45, "1 eV": 32, "1.25 eV": 24, "1.5 eV": 24, "2 eV": 21, "3 eV": 8.3, "5 eV": 5.8}, "plasmonic_quality_−ε1/ε2_at_633_nm": 0.32, "colour_CIELAB": {"L*": 83, "a*": -1, "b*": 4, "C*": 5}, "sunlight_absorbed_by_an_opaque_piece_percent": 39, "daylight_through_a_10_nm_film_percent": 25, "width_of_hyperbolic_range_eV": 0.0, "absorption_of_a_small_sphere_in_water_um2_per_um3": {"400 to 700 nm": 21, "700 to 1350 nm": 5.4}, "mean_interband_ε2_from_800_to_2500_nm": 35}, "ground_state": {"method": "r²SCAN", "program": "dft", "energy_above_hull_meV_per_atom": 1, "magnetic_order": "none"}, "notes_on_the_results": {"notes": ["The free electrons' plasma energy is 3.21 eV (3.0 along a, 4.2 along b and 2.2 along c). The plasmon is given for light polarised along b, where the crystal conducts best. With the transitions between bands, the lowest plasmon lies at 11.05 eV, where that polarisation's ε₁ rises through zero and ε₂, with the free electrons' part, is 0.82.", "For light polarised along b, the ε₂ of the transitions between bands is already over 1 at 0.3 eV, the lowest energy that is looked at, so no onset is given. A clear window, in which it stays under 1 just above the plasmon, is looked for only where the plasmon lies under 5 eV.", "At 633 nm, depending on the polarisation, it reflects 58% along a, 65% along b and 63% along c, a contrast of 7 points.", "Between 0.5 and 5 eV, a small sphere of it in water absorbs with its most prominent peak at 3.58 eV, where its cross-section for each volume is 61 μm² per μm³ and ε is −1.9 + 4.6i for the polarisation that absorbs most. By 5 eV that cross-section has risen further, to 84. The sphere's plasmon needs ε₁ near −3.5 and a small ε₂.", "From 0.33 eV to 1.73 eV, ε₁ is negative for one polarisation and positive for another, and that is the widest of several such stretches. But to count as hyperbolic it has to be larger in size than ε₂ in both, and no such range is 0.05 eV wide. Within that stretch it comes nearest at 1.32 eV, where ε is −5.0 + 23i along a, −7.8 + 22i along b and 8.8 + 28i along c."]}, "run_times": {"this_property": ["r²SCAN single point with independent-particle optics (8 atoms, 400 k-points, 200-point k-mesh for the optics, 139 bands, k·p interpolation between the k-points): 2.5 min on 4 vCPUs (AMD EPYC)."]}}